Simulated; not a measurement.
{"formula": "SrCu2Zn9", "space_group": "I4_1/amd", "property": "electric field gradients and quadrupole couplings", "method": {"name": "r²SCAN", "program": "dft", "known_error": "In our tests on 74 crystals, 83 quadrupole couplings of various elements lay typically 10% from the measured ones, and within 25% four times in five, though small ones can be far off."}, "notes": ["The gradients are for atoms at rest. Vzz is the tensor's principal value of largest size. A coupling is the size of eQVzz/h, for the isotope's tabulated quadrupole moment Q (Stone, IAEA, INDC(NDS)-0833, 2021). A site's number counts its element's sites in the structure's order."], "caution": "Some of these results are doubtful; see the notes after them.", "structure": {"origin_choice": 2, "cell": {"a": 10.482, "c": 6.752}, "sites": [["Sr", "4a", 0, 0.75, 0.125], ["Cu", "8d", 0, 0, 0.5], ["Zn", "4b", 0, 0.25, 0.375], ["Zn", "32i", 0.1232, 0.0439, 0.1897]], "relaxed_in": "r²SCAN", "starting_structure": "a calculated one from the Alexandria database"}, "values": {"sites": {"Sr": {"Vzz_1e21_V_per_m2": -0.26, "asymmetry": 0.0, "isotope": "87Sr", "quadrupole_coupling_size_MHz": 1.92, "highest_NQR_line_MHz": 0.32}, "Cu": {"Vzz_1e21_V_per_m2": 2.33, "asymmetry": 0.44, "Vzz_axis": "towards a neighbouring Zn", "isotope": "63Cu", "quadrupole_coupling_size_MHz": 12.4, "highest_NQR_line_MHz": 6.38}, "Zn1": {"Vzz_1e21_V_per_m2": 1.91, "asymmetry": 0.0, "isotope": "67Zn", "quadrupole_coupling_size_MHz": 5.64, "highest_NQR_line_MHz": 1.69}, "Zn2": {"Vzz_1e21_V_per_m2": -3.2, "asymmetry": 0.36, "isotope": "67Zn", "quadrupole_coupling_size_MHz": 9.45, "highest_NQR_line_MHz": 2.77}}}, "ground_state": {"method": "r²SCAN", "program": "dft", "energy_above_hull_meV_per_atom": 0, "magnetic_order": "none"}, "notes_on_the_results": {"notes": ["At Cu, a coarser mesh of k-points changes the gradient by 5%.", "By Löwdin's projections, Cu's d orbitals hold 9.81 electrons, and dxy + dx²−y² − (dxz + dyz)/2 − dz² is −0.02, with z along the axis of Vzz. These counts move charge from anions to cations, so they compare only between sites with like neighbours, and to about 0.03 electron. A positive imbalance makes Vzz more positive, but uneven p orbitals, which aren't counted, often outweigh it.", "At Sr, Zn1 and Zn2, a coarser mesh of k-points may change the gradient by up to a quarter, or by 0.04 × 10²¹ V/m² where it is small."]}, "run_times": {"this_property": ["r²SCAN single point with electric field gradients, 2 runs (24 atoms): 29 s (256 k-points) and 49 s (500 k-points) on 16 vCPUs (Intel Xeon).", "r²SCAN single point (24 atoms, 256 k-points): 26 s on 16 vCPUs (AMD EPYC).", "Together these used 28 vCPU-minutes."]}}